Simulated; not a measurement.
{"film": "amorphous SiO₂", "guest": "W", "charge": "+1", "method": "Plane-wave PAW DFT in our DFT code, at Γ, in fixed periodic cells with one added atom of the guest. Many starts were proposed by a learned potential, and r²SCAN found every structure here, with a cutoff of 330 eV, coarse grids and a held total spin. Energies are single points at those structures, with a free spin and the program's search for lower electronic states, in r²SCAN, r²SCAN+rVV10 and PBEsol at 570 eV, and in HSE06 and DD-PBE0 at 510 eV. (The cutoffs are smooth, and the program's warnings quote their upper ends, 10% higher.) Another method may prefer another site, spin or path than r²SCAN's. DD-PBE0 is PBE0 with 1/ε∞ of exact exchange, here 0.47. A full shell with a wide gap was tested for a magnetic state only in r²SCAN. There is no spin–orbit coupling, and no thermal or zero-point term. A cell's highest filled and lowest empty Kohn–Sham levels are given where they lie at the guest, shifted for its images, which can put them outside the gap.", "cells": "The film is modelled by 6 periodic cells, with no surface, which were chosen from 12 for a low energy, a wide gap and few dangling bonds. First the learned potential PET-MAD-S 1.6 quenched them from the melt at a median rate of about 80 K/ps, with springs to keep hot anions from pairing. r²SCAN, in an earlier build of our DFT code, then aged each by keeping whichever of over 100 local disturbances lowered it, and r²SCAN+rVV10 relaxed it to zero stress. This record uses 4 of them.", "check_against_measurements": "This missed its check. In SiO₂, r²SCAN's barriers of Na⁺ and Cu⁺ are 32% and 19% under those from transit times in thermal oxide: 0.66 eV (Stagg, Appl. Phys. Lett., 1977) and 0.93 ± 0.2 eV (Shacham-Diamand et al., J. Electrochem. Soc., 1993, where the charge is our assumption). Ag⁺'s and Cs⁺'s are 56% and 35% under measurements that may include an ion's injection or its release from a trap.", "known_errors": "Cells' barriers scatter by a median 21% of their mean. A missed chain leaves a barrier too high, and a missed site too low. Searched twice as hard from another seed, 11 barriers under 2.8 eV moved by a mean of 7% (37% at worst). Higher ones are usually too high: 11 moved by a mean of 12% (39% at worst), mostly downwards. The RPA, at r²SCAN's structures, differed from 113 full shells' barriers by a mean of 4%, and VASP's r²SCAN from 14 barriers by 1%. In cells four times as large, 9 barriers at charge +1 moved by a mean of 1.4%, and 3 other saddles weren't found again. Real films have rarer and deeper traps, and other defects, than a few small cells do.", "film_alone": {"atoms_in_a_cell": {"O": 72, "Si": 36}, "density_g_per_cm3": 2.24, "r²SCAN_permittivity_at_Γ_as_a_median_of_three_cells": {"static": 3.82, "optical": 2.14}, "gap_at_Γ_eV": {"r²SCAN": 6.39, "r²SCAN+rVV10": 6.27, "PBEsol": 5.66, "HSE06": 7.5, "DD-PBE0": 10.58}}, "definitions": "A cell's barrier is the highest top on the lowest chain of hops found that takes the guest from its lowest site to a site at least 10 Å away, and counts from the lowest site. The search, in r²SCAN, pulled the guest from the low sites in many directions, ran elastic bands between some of them, converged the saddles that mattered, and relaxed to both sides of each. The other methods were run only at the first site and r²SCAN's one or two highest tops, so they can miss their own highest. It's that atom's own barrier, with no field and no other defect. The charge is the whole cell's, and the barrier has no correction for its images. The film's strain energy is that of its atoms as they stand, with the guest taken away, over the untouched film. Its lasting change compares the last site with the first, each emptied and relaxed. Two of the film's atoms count as bonded up to 0.33 Å over their covalent radii's sum, unless both are Si, Ge, B or P and they share two or more N, O or C neighbours. A bond is listed as broken or made only if their distance also changes by over 0.5 Å, and a metal's contacts with metals, Si or Ge aren't listed.", "this_charge's_mean_energy_over_the_stablest_at_mid-gap_eV": {"r²SCAN": 0.0, "HSE06": 0.0}, "mean_barrier_eV": {"r²SCAN": 2.12, "r²SCAN+rVV10": 2.12, "PBEsol": 2.4, "HSE06": 2.02, "DD-PBE0": 1.76}, "methods_spread_percent_of_r²SCAN's": 30, "methods_agree_on_the_cells'_order": false, "rates": {"about": "log₁₀ of the rate a second of such a move, from each method's mean barrier, with an assumed prefactor of 10¹³ a second, no field, and the film and the charge unchanged. An error of 0.2 eV is 1.5 powers of ten at 400 °C.", "100 °C": {"r²SCAN": -15.6, "r²SCAN+rVV10": -15.6, "PBEsol": -19.4, "HSE06": -14.3, "DD-PBE0": -10.8, "r²SCAN's_slowest_and_fastest_cells": [-18.9, -10.0]}, "400 °C": {"r²SCAN": -2.9, "r²SCAN+rVV10": -2.9, "PBEsol": -5.0, "HSE06": -2.1, "DD-PBE0": -0.2, "r²SCAN's_slowest_and_fastest_cells": [-4.7, 0.3]}}, "by_cell": {"cell 1": {"search": "13 paths that a learned potential proposed, 681 pulls (121 of them drawing together atoms of the film that had lost a bond) and 24 bands met 299 sites and 84 converged saddles, in 24,477 force calls, of which the last 3,859 gained little or nothing.", "barrier_eV": {"r²SCAN": 2.13, "r²SCAN+rVV10": 2.13, "PBEsol": 2.2, "HSE06": 2.03, "DD-PBE0": 2.01}, "r²SCAN": {"lowest_site": {"film's_bonds_changed": {"broken": {"Si–O": 2}}, "neighbours_Å": "O 1.82, O 1.86, O 2.26, Si 2.51, Si 2.52", "guest's_Bader_charge_e": 1.33, "cell's_moment_μB": 1.0, "guest's_Hirshfeld_moment_μB": 0.74, "highest_filled_level": {"over_the_film's_valence_edge_eV": 1.35, "share_on_the_guest": 0.61}, "lowest_empty_level": {"over_the_film's_valence_edge_eV": 3.11, "share_on_the_guest": 0.6}, "film's_strain_energy_eV": 9.39, "atoms_within_3.6_Å_of_the_guest_xyz": "O 1.73 -0.51 0.24; O -1.43 0.90 -0.78; O -1.52 -0.46 1.60; Si 1.24 2.14 -0.41; Si 0.28 -1.76 -1.79; O 0.66 2.94 0.86; Si 3.14 0.17 -0.39; Si -0.94 0.08 3.11; O -0.64 1.64 2.80; Si -2.93 -1.17 1.00; O 0.44 -0.71 3.22; O 2.84 1.76 -0.21; Si -3.04 0.91 -1.09; O 1.30 -2.88 -1.16; O -1.16 -2.50 -1.99; O 1.06 -1.20 -3.09; O -2.49 -2.54 0.30; O 1.01 2.96 -1.75"}, "highest_top": {"distance_from_the_lowest_site_Å": 1.9, "film's_bonds_changed_since_then": {"made": {"Si–O": 1}}, "neighbours_Å": "O 1.85, O 2.14, O 2.35, O 2.37, Si 2.54, Si 2.58", "guest's_Bader_charge_e": 1.34, "cell's_moment_μB": 3.0, "guest's_Hirshfeld_moment_μB": 2.21, "highest_filled_level": {"over_the_film's_valence_edge_eV": 2.12, "share_on_the_guest": 0.63}, "lowest_empty_level": {"over_the_film's_valence_edge_eV": 3.24, "share_on_the_guest": 0.54}, "film's_strain_energy_eV": 7.26, "atoms_within_3.6_Å_of_the_guest_xyz": "O -1.09 0.88 1.21; O -0.56 0.49 -2.01; O -0.31 -2.27 0.50; O 1.66 -1.33 -1.05; Si 1.40 -2.08 0.43; Si 1.55 1.60 1.30; O -2.81 0.20 -0.65; Si -2.69 0.73 0.90; Si -2.29 0.59 -2.12; O 2.47 -1.53 1.51; O 1.75 2.82 0.24; Si 0.45 1.27 -3.13; O 1.52 2.08 -2.28; O 0.86 2.24 2.62"}, "hops": [{"top_eV": 0.67, "top_is": "the highest point of a pull or a band, as no saddle converged", "neighbours_at_the_top_Å": "O 1.84, O 1.92, O 2.26, Si 2.51, Si 2.53", "next_site_eV": 0.02, "neighbours_there_Å": "O 1.82, O 1.86, O 2.30, Si 2.51, Si 2.52", "guest_moves_Å": 0.1, "film's_largest_move_Å": 0.5, "lesser_sites_passed": 1}, {"top_eV": 1.34, "neighbours_at_the_top_Å": "O 1.81, O 1.97, O 2.47, Si 2.50, Si 2.52, O 2.71, O 2.76", "next_site_eV": 0.48, "neighbours_there_Å": "O 1.85, O 2.23, O 2.24, O 2.32, O 2.32, Si 2.43, Si 2.46", "guest_moves_Å": 2.0, "film's_largest_move_Å": 0.9, "lesser_sites_passed": 2}, {"top_eV": 2.13, "neighbours_at_the_top_Å": "O 1.85, O 2.14, O 2.35, O 2.37, Si 2.54, Si 2.58", "next_site_eV": 1.54, "neighbours_there_Å": "O 1.88, O 1.91, O 2.15, O 2.31, Si 2.34, Si 2.70", "guest_moves_Å": 1.0, "film's_largest_move_Å": 1.7, "lesser_sites_passed": 1}, {"top_eV": 2.08, "neighbours_at_the_top_Å": "O 1.90, O 2.12, O 2.16, O 2.23, Si 2.29, O 2.66", "next_site_eV": 0.68, "neighbours_there_Å": "O 1.81, O 2.16, Si 2.48, O 2.51", "guest_moves_Å": 1.9, "film's_largest_move_Å": 1.5, "lesser_sites_passed": 1}, {"top_eV": 2.04, "neighbours_at_the_top_Å": "O 1.96, O 2.18, O 2.47", "next_site_eV": 0.86, "neighbours_there_Å": "O 2.15, O 2.17", "guest_moves_Å": 3.6, "film's_largest_move_Å": 1.4, "lesser_sites_passed": 4}, {"top_eV": 1.32, "neighbours_at_the_top_Å": "O 2.13, O 2.33, O 2.53", "next_site_eV": 1.02, "neighbours_there_Å": "O 1.81, O 2.18, O 2.23, Si 2.38", "guest_moves_Å": 5.0, "film's_largest_move_Å": 1.2, "lesser_sites_passed": 7}], "film's_bonds_changed_at_the_end": {"broken": {"Si–O": 1}, "made": {"Si–O": 2}}, "lasting_change_in_the_film_eV": 0.0}}, "cell 2": {"search": "16 paths that a learned potential proposed, 346 pulls (29 of them drawing together atoms of the film that had lost a bond) and 14 bands met 194 sites and 54 converged saddles, in 13,507 force calls, of which the last 3,985 gained little or nothing.", "barrier_eV": {"r²SCAN": 2.31, "r²SCAN+rVV10": 2.34, "PBEsol": 2.57, "HSE06": 2.18, "DD-PBE0": 1.91}, "r²SCAN": {"lowest_site": {"film's_bonds_changed": {"broken": {"Si–O": 1}}, "neighbours_Å": "O 1.91, O 2.12, O 2.39, O 2.44, Si 2.53", "guest's_Bader_charge_e": 1.44, "cell's_moment_μB": 3.0, "guest's_Hirshfeld_moment_μB": 2.41, "highest_filled_level": {"over_the_film's_valence_edge_eV": 2.07, "share_on_the_guest": 0.66}, "lowest_empty_level": {"over_the_film's_valence_edge_eV": 4.0, "share_on_the_guest": 0.66}, "film's_strain_energy_eV": 6.53, "atoms_within_3.6_Å_of_the_guest_xyz": "O -0.90 1.63 0.42; O 1.60 1.00 -0.96; O -1.21 -1.19 1.68; O 1.88 -1.39 -0.71; Si -1.22 -1.19 -1.87; Si 2.89 -0.10 -1.01; O 1.27 -1.59 2.41; Si 1.13 -2.74 -1.34; O -0.08 -2.30 -2.30; O 0.86 0.84 3.15; Si -1.95 2.79 0.00; Si -0.21 -2.17 2.63; O -2.47 -2.04 -1.22; Si 1.84 2.64 -1.30"}, "highest_top": {"distance_from_the_lowest_site_Å": 4.7, "film's_bonds_changed_since_then": {"made": {"Si–O": 1}}, "neighbours_Å": "O 2.17, O 2.24, O 2.31, O 2.64", "guest's_Bader_charge_e": 0.9, "cell's_moment_μB": 5.0, "guest's_Hirshfeld_moment_μB": 4.11, "highest_filled_level": {"over_the_film's_valence_edge_eV": 3.42, "share_on_the_guest": 0.66}, "lowest_empty_level": {"over_the_film's_valence_edge_eV": 4.74, "share_on_the_guest": 0.45}, "film's_strain_energy_eV": 0.91, "atoms_within_3.6_Å_of_the_guest_xyz": "O -1.12 -1.52 1.07; O 2.23 -0.14 -0.13; O 0.96 1.68 -1.28; O -2.00 -1.22 -1.22; Si 2.20 0.64 -1.58; Si -2.60 -1.47 0.29; Si -0.02 -2.48 1.85; O 1.70 -0.42 -2.67; Si -0.02 3.01 -1.46; O 0.93 -3.20 0.76; O -2.82 2.04 0.26; O -3.37 -0.27 1.01; O 0.83 -1.70 2.99; O -1.49 2.57 -1.96"}, "hops": [{"top_eV": 0.53, "top_is": "the highest point of a pull or a band, as no saddle converged", "neighbours_at_the_top_Å": "O 1.88, O 2.18, O 2.36, Si 2.51", "next_site_eV": 0.11, "neighbours_there_Å": "O 1.91, O 2.23, O 2.25, Si 2.55, O 2.88", "guest_moves_Å": 0.3, "film's_largest_move_Å": 0.3}, {"top_eV": 2.06, "neighbours_at_the_top_Å": "O 2.13, O 2.23, O 2.27, O 2.32", "next_site_eV": 0.25, "neighbours_there_Å": "O 1.93, O 2.29, O 2.30, O 2.51, Si 2.60", "guest_moves_Å": 0.7, "film's_largest_move_Å": 2.2}, {"top_eV": 1.78, "neighbours_at_the_top_Å": "O 2.16, O 2.17, O 2.30, Si 2.36, O 2.40", "next_site_eV": 0.64, "neighbours_there_Å": "O 1.98, O 2.17, O 2.20, Si 2.49, O 2.79", "guest_moves_Å": 2.3, "film's_largest_move_Å": 1.1, "lesser_sites_passed": 3}, {"top_eV": 2.31, "neighbours_at_the_top_Å": "O 2.17, O 2.24, O 2.31, O 2.64", "next_site_eV": 1.06, "neighbours_there_Å": "O 1.86, O 2.20, O 2.37, Si 2.54", "guest_moves_Å": 5.3, "film's_largest_move_Å": 1.1, "lesser_sites_passed": 7}, {"top_eV": 1.92, "top_is": "the highest point of a pull or a band, as no saddle converged", "neighbours_at_the_top_Å": "O 2.13, O 2.21, O 2.38", "next_site_eV": 1.72, "neighbours_there_Å": "O 2.08, O 2.22, O 2.33, O 2.73", "guest_moves_Å": 2.1, "film's_largest_move_Å": 1.3, "lesser_sites_passed": 1}, {"top_eV": 1.89, "neighbours_at_the_top_Å": "O 2.17, O 2.19, O 2.73, O 2.78", "next_site_eV": 0.0, "neighbours_there_Å": "O 1.91, O 2.12, O 2.39, O 2.44, Si 2.53", "guest_moves_Å": 4.0, "film's_largest_move_Å": 1.4, "lesser_sites_passed": 2}], "film's_bonds_changed_at_the_end": "none", "lasting_change_in_the_film_eV": 0.0}}, "cell 3": {"search": "11 paths that a learned potential proposed, 491 pulls (53 of them drawing together atoms of the film that had lost a bond) and 23 bands met 252 sites and 57 converged saddles, in 18,473 force calls, of which the last 7,289 gained little or nothing.", "barrier_eV": {"r²SCAN": 1.7, "r²SCAN+rVV10": 1.67, "PBEsol": 2.52, "HSE06": 1.58, "DD-PBE0": 0.95}, "r²SCAN": {"lowest_site": {"film's_bonds_changed": {"broken": {"Si–O": 2}}, "neighbours_Å": "O 1.86, O 1.89, O 2.14, Si 2.26, O 2.72", "guest's_Bader_charge_e": 1.54, "cell's_moment_μB": 1.0, "guest's_Hirshfeld_moment_μB": 0.68, "highest_filled_level": {"over_the_film's_valence_edge_eV": 2.02, "share_on_the_guest": 0.52}, "lowest_empty_level": {"over_the_film's_valence_edge_eV": 3.32, "share_on_the_guest": 0.53}, "film's_strain_energy_eV": 9.8, "atoms_within_3.6_Å_of_the_guest_xyz": "O -1.11 -1.27 0.77; O 1.59 -0.66 -0.78; O -0.14 2.01 -0.72; Si 0.78 1.05 1.83; O -0.81 0.48 -2.55; Si 1.23 2.86 -0.11; Si -0.67 2.09 -2.32; Si 2.51 -1.98 -0.47; O 1.36 2.55 1.48; Si -1.77 -1.84 2.17; O 1.95 -2.59 0.92; O 2.42 2.21 -0.93; O -3.01 -0.70 -1.61"}, "highest_top": {"distance_from_the_lowest_site_Å": 6.8, "film's_bonds_changed_since_then": {"made": {"Si–O": 2}}, "neighbours_Å": "O 2.24, O 2.25, O 2.34, O 2.79, O 2.85", "guest's_Bader_charge_e": 0.9, "cell's_moment_μB": 5.0, "guest's_Hirshfeld_moment_μB": 4.18, "highest_filled_level": {"over_the_film's_valence_edge_eV": 3.75, "share_on_the_guest": 0.73}, "lowest_empty_level": {"over_the_film's_valence_edge_eV": 4.91, "share_on_the_guest": 0.37}, "film's_strain_energy_eV": 0.97, "atoms_within_3.6_Å_of_the_guest_xyz": "O -1.23 -1.01 1.57; O 0.75 1.97 -0.78; O 0.11 -2.34 0.07; O 1.25 -0.61 -2.41; Si -0.09 -2.20 1.73; O 2.73 0.79 0.25; Si 2.44 1.95 -0.82; Si -0.98 -2.97 -1.05; Si -2.59 -0.25 2.12; O 1.05 -1.68 2.74; O -1.51 2.17 -2.23; Si -0.13 2.91 -1.87; O -0.69 -2.33 -2.48; Si -0.02 -1.15 -3.33; O -2.44 -2.49 -0.57; O -2.00 1.11 2.73"}, "hops": [{"top_eV": 0.54, "neighbours_at_the_top_Å": "O 1.85, O 1.91, Si 2.29, O 2.48, O 2.80", "next_site_eV": 0.14, "neighbours_there_Å": "O 1.87, O 1.88, O 2.18, Si 2.28", "guest_moves_Å": 0.6, "film's_largest_move_Å": 1.0}, {"top_eV": 1.09, "neighbours_at_the_top_Å": "O 1.82, O 2.22, Si 2.34, O 2.38", "next_site_eV": 0.79, "neighbours_there_Å": "O 1.80, O 2.07, Si 2.48", "guest_moves_Å": 1.0, "film's_largest_move_Å": 1.5}, {"top_eV": 1.35, "neighbours_at_the_top_Å": "O 2.14, O 2.82", "next_site_eV": 0.58, "neighbours_there_Å": "O 2.14, O 2.17", "guest_moves_Å": 4.2, "film's_largest_move_Å": 1.2, "lesser_sites_passed": 5}, {"top_eV": 1.7, "neighbours_at_the_top_Å": "O 2.24, O 2.25, O 2.34, O 2.79, O 2.85", "next_site_eV": 0.27, "neighbours_there_Å": "O 1.85, O 2.27, O 2.31, Si 2.48, O 2.84", "guest_moves_Å": 3.8, "film's_largest_move_Å": 1.0, "lesser_sites_passed": 3}, {"top_eV": 1.67, "neighbours_at_the_top_Å": "O 2.13, O 2.29, O 2.83", "next_site_eV": 1.94, "neighbours_there_Å": "O 2.06, O 2.18, O 2.27, Si 2.52", "guest_moves_Å": 2.8, "film's_largest_move_Å": 1.0, "lesser_sites_passed": 2}, {"top_eV": 1.49, "neighbours_at_the_top_Å": "O 2.09, O 2.79", "next_site_eV": 0.84, "neighbours_there_Å": "O 2.22, O 2.25", "guest_moves_Å": 2.4, "film's_largest_move_Å": 0.7, "lesser_sites_passed": 1}], "film's_bonds_changed_at_the_end": {"made": {"Si–O": 2}}, "lasting_change_in_the_film_eV": 0.0}}, "cell 4": {"search": "11 paths that a learned potential proposed, 504 pulls (43 of them drawing together atoms of the film that had lost a bond) and 20 bands met 260 sites and 64 converged saddles, in 17,644 force calls, of which the last 4,411 gained little or nothing.", "barrier_eV": {"r²SCAN": 2.36, "r²SCAN+rVV10": 2.34, "PBEsol": 2.32, "HSE06": 2.28, "DD-PBE0": 2.18}, "r²SCAN": {"lowest_site": {"film's_bonds_changed": {"broken": {"Si–O": 1}}, "neighbours_Å": "O 1.91, O 2.24, O 2.31, O 2.43, Si 2.49", "guest's_Bader_charge_e": 1.37, "cell's_moment_μB": 3.0, "guest's_Hirshfeld_moment_μB": 2.4, "highest_filled_level": {"over_the_film's_valence_edge_eV": 2.05, "share_on_the_guest": 0.65}, "lowest_empty_level": {"over_the_film's_valence_edge_eV": 3.82, "share_on_the_guest": 0.68}, "film's_strain_energy_eV": 6.33, "atoms_within_3.6_Å_of_the_guest_xyz": "O 1.15 1.28 -0.82; O 1.53 -0.35 1.59; O -0.81 -1.06 1.89; O -1.84 1.03 -1.20; Si 0.46 -1.40 -2.00; Si 0.49 -0.73 2.84; O -2.62 0.69 1.31; Si -2.45 -0.79 1.97; Si 0.96 2.43 -1.93; Si -3.18 1.06 -0.19; O 2.03 -1.86 -1.99; O 0.47 -0.56 -3.42; O -0.58 -2.61 -2.36; O -0.21 1.96 -2.99"}, "highest_top": {"distance_from_the_lowest_site_Å": 9.4, "film's_bonds_changed_since_then": {"made": {"Si–O": 1}}, "neighbours_Å": "O 2.12, O 2.18, O 2.30", "guest's_Bader_charge_e": 0.95, "cell's_moment_μB": 3.0, "guest's_Hirshfeld_moment_μB": 2.75, "highest_filled_level": {"over_the_film's_valence_edge_eV": 2.81, "share_on_the_guest": 0.56}, "lowest_empty_level": {"over_the_film's_valence_edge_eV": 4.11, "share_on_the_guest": 0.69}, "film's_strain_energy_eV": 1.83, "atoms_within_3.6_Å_of_the_guest_xyz": "O -1.24 0.50 -1.65; O 1.26 1.45 1.03; O 1.44 -0.96 1.52; Si -1.03 2.24 -1.52; Si 2.36 0.40 1.75; Si -0.96 -0.76 -2.71; O -1.08 -2.12 -1.78; Si 0.50 2.98 0.95; O 0.57 -0.50 -3.11; O -0.08 3.21 -0.55; O 0.17 -3.12 1.06; Si 1.68 -2.61 1.34; O -0.72 2.88 2.02"}, "hops": [{"top_eV": 1.85, "neighbours_at_the_top_Å": "O 1.97, O 2.02, Si 2.30, O 2.32, O 2.39", "next_site_eV": 0.59, "neighbours_there_Å": "O 1.89, O 2.21, O 2.42, Si 2.46, O 2.67", "guest_moves_Å": 2.1, "film's_largest_move_Å": 1.0, "lesser_sites_passed": 2}, {"top_eV": 1.58, "top_is": "the highest point of a pull or a band, as no saddle converged", "neighbours_at_the_top_Å": "O 2.15, O 2.60, O 2.68", "next_site_eV": 0.96, "neighbours_there_Å": "O 2.25, O 2.27", "guest_moves_Å": 3.4, "film's_largest_move_Å": 1.0, "lesser_sites_passed": 5}, {"top_eV": 1.51, "neighbours_at_the_top_Å": "O 2.16, O 2.59, O 2.87", "next_site_eV": 1.51, "neighbours_there_Å": "O 2.00, O 2.21, O 2.33, Si 2.52", "guest_moves_Å": 2.5, "film's_largest_move_Å": 0.8, "lesser_sites_passed": 2}, {"top_eV": 2.1, "neighbours_at_the_top_Å": "O 2.17, O 2.25, O 2.28, O 2.42", "next_site_eV": 1.12, "neighbours_there_Å": "O 1.95, O 2.27, O 2.31, O 2.42, Si 2.44, O 2.48", "guest_moves_Å": 1.6, "film's_largest_move_Å": 1.1, "lesser_sites_passed": 1}, {"top_eV": 1.74, "top_is": "the highest point of a pull or a band, as no saddle converged", "neighbours_at_the_top_Å": "O 1.86, O 2.31, O 2.37, Si 2.56, O 2.81", "next_site_eV": 0.5, "neighbours_there_Å": "O 1.99, O 2.12, O 2.22, O 2.41, Si 2.50", "guest_moves_Å": 1.5, "film's_largest_move_Å": 1.2, "lesser_sites_passed": 2}, {"top_eV": 2.36, "neighbours_at_the_top_Å": "O 2.12, O 2.18, O 2.30", "next_site_eV": 1.97, "neighbours_there_Å": "O 2.13, O 2.18, O 2.33, O 2.45", "guest_moves_Å": 2.5, "film's_largest_move_Å": 0.9, "lesser_sites_passed": 4}], "film's_bonds_changed_at_the_end": {"made": {"Si–O": 1}}, "lasting_change_in_the_film_eV": 0.0}}}, "doubts": ["Some of these results are doubtful; see the notes after them."], "notes_on_the_results": {"doubts": ["At the highest top in cell 1, the state in r²SCAN, r²SCAN+rVV10, HSE06 and DD-PBE0 has a moment of about 3 μB, but the structure was found with 1.", "In cell 1 the single points put the barrier far from the search's own, so an electronic state probably differs.", "At the highest top in cell 2, the state in r²SCAN, r²SCAN+rVV10, PBEsol, HSE06 and DD-PBE0 has a moment of about 5 μB, but the structure was found with 3.", "In cell 2 the single points put the barrier far from the search's own, so an electronic state probably differs.", "At the highest top in cell 3, the state in r²SCAN, r²SCAN+rVV10, PBEsol, HSE06 and DD-PBE0 has a moment of about 5 μB, but the structure was found with 1.", "At the highest top in cell 3, the program questions the state or energy in r²SCAN, r²SCAN+rVV10 and PBEsol (changed_orbitals).", "In cell 3 the single points put the barrier far from the search's own, so an electronic state probably differs."]}, "run_times": ["further relaxations at one charge, in r²SCAN at the searches' cutoff, in our DFT code, 4 runs (109 atoms): 177 to 284 s each on one H100.", "a stretch of the search for hops, in r²SCAN at the searches' cutoff, in our DFT code, 2 runs (109 atoms): 1,621 to 3,054 s each on one H200.", "searches for saddles and their ends with a learned potential, and not DFT, 8 runs (109 atoms): 285 to 853 s each on one shared H100.", "saddles from proposed paths, in r²SCAN at the searches' cutoff, in our DFT code (109 atoms): 765 s on one H200.", "a stretch of the search for hops, in r²SCAN at the searches' cutoff, in our DFT code, 8 runs (109 atoms): 734 to 4,225 s each on one H100.", "single points in r²SCAN, with the search for lower states, in our DFT code, 12 runs (108 to 109 atoms): 232 to 1,011 s each on 8 vCPUs (AMD EPYC 9755).", "single points in r²SCAN, then r²SCAN+rVV10, then PBEsol, with the search for lower states, in our DFT code, 10 runs (109 atoms): 174 to 434 s each on 8 vCPUs (AMD EPYC 9755, Intel Xeon).", "single points in HSE06, then DD-PBE0, with the search for lower states, in our DFT code (109 atoms): 31 s on one H200.", "single points in HSE06, then DD-PBE0, with the search for lower states, in our DFT code, 9 runs (109 atoms): 31 to 58 s each on one H100.", "relaxations of the film with the guest taken out, in r²SCAN at the searches' cutoff, in our DFT code, 4 runs (108 atoms): 153 to 297 s each on 4 vCPUs (AMD EPYC 9755).", "saddles from proposed paths, in r²SCAN at the searches' cutoff, in our DFT code, 3 runs (109 atoms): 523 to 936 s each on one H100.", "bands that could complete a lower chain, in r²SCAN at the searches' cutoff, in our DFT code, 2 runs (109 atoms): 118 to 222 s each on one H100."]}